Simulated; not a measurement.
{"material": "amorphous SrTiO₃", "defect": "interstitial Ag", "method": "These results are calculated by density functional theory, in the hybrid HSE06 unless a key names another functional. The film is modelled by 6 periodic cells, with no surface, which were chosen from 8 for a low energy and a wide gap. First the learned potential PET-MAD-S 1.6 quenched them from the melt at about 60 K/ps, with springs to keep hot anions from pairing. r²SCAN then aged each by keeping whichever of over 100 local disturbances lowered it, and r²SCAN+rVV10 relaxed it to zero stress. Plain r²SCAN then relaxed its atoms once more. Each site is a random hollow of a cell. The film only relaxes about the defect, and isn't melted or annealed with it, so an impurity that was there during growth may be bonded otherwise. The search can move the defect by a bond or more, and to another place at each charge. Our plane-wave PAW DFT code relaxed each charge at fixed volume and spin, first in r²SCAN (500 eV) from distorted starts and from the neighbouring charges' structures, and then in HSE06 (450 eV) from the best of those, at Γ. Spin–orbit coupling and zero-point motion are left out. Charged cells have Kumagai and Oba's correction, and vertical levels that of Gake et al., both in our own code, with the film's dielectric constants from perturbation theory in r²SCAN, at Γ in one to three of its cells.", "known_error": "In our tests, mostly on vacancies, H and main-group guests in oxides and nitrides, a site's thermodynamic level in HSE06 moved by 0.05 eV in VASP at the same structures (root mean square), by 0.2 in a cell four times as large, and by 0.2 with 60% more starts, which moved a mean of six sites by 0.1. Most hardly moved, and a few by 1 eV or more. Those starts moved HSE06's vertical levels by 0.4 eV, and formation energies in both HSE06 and r²SCAN by 0.2, apart from two sites in Si₃N₄. Where we compared them, HSE06's gaps of such cells lay from about 1.5 eV under measured ones (SiO₂ and AlN) to about 1 over (Nb₂O₅), so whether a level near an edge is in a real film's gap isn't settled.", "check_against_measurements": "In HSE06, eleven vertical levels in amorphous oxides were 0.9 eV from measured absorption, photoemission and detrapping energies (root mean square), which misses our bar of 0.6, though an absorption also has the attraction that these leave out. The error in a change was 1.2 eV, against 2.1 for predicting none. HSE06's thermodynamic levels in two silicate glasses failed against redox potentials in melts: under 80% of pairs were in order, and changes were worse than predicting none. A melt compensates each charge and these cells don't, and the errors follow the defect's charge, by about 1 eV for each unit.", "definitions": "A level is the Fermi level at which two relaxed charges are equal in energy, whatever barrier lies between them. A vertical level keeps the atoms of its first charge, and has no attraction between electron and hole. Each method's edges are its own highest filled and lowest empty levels of the same cell with nothing added. They can be tail states, and they and the film's own traps can lie on the miscoordinated atoms that a fast quench leaves. U is the level at which a charge gains an electron less that at which it loses one. It is given only at sites where every carrier is on or beside the defect, and the spin on the Ag changes in both steps with no bond between anions made or broken, so its mean needn't be the difference of the mean levels. A carrier counts as spread if under about half of it lies in a sphere of 15 atoms' volume. So small a cell can't hold a shallow, hydrogen-like state. A state with no unpaired electron is spin-restricted. Each method has its own state of each charge, which is the lowest that it found, except that one with a spread carrier has to be 0.7 eV lower to count, and one with a carrier trapped elsewhere 0.5 eV. Charges that weren't tried can be lower, as the film itself can trap further carriers. A bond is any contact within 0.45 Å of the covalent radii's sum that no third atom bridges at over 80°. Formation energies have the Fermi level at the method's own valence edge, and exchange atoms with fcc Ag. They leave out what the glass itself gained, where undoing the defect shows a gain. If the Ag held all the change, its formal valence would be the charge. An atom's spin or share is that in its Voronoi cell.", "charges_tried": ["+3", "+2", "+1", "0", "−1"], "site": "2 of 6", "place_angstrom": [1.37, 7.25, 8.08], "the_host_cells_atoms_by_number_of_bonds_in_r2scan": {"O": {"3": 7, "4": 38, "5": 17, "6": 1}, "Sr": {"6": 3, "7": 11, "8": 7}, "Ti": {"5": 13, "6": 8}}, "structure_before_relaxing_made_from_the_r2scan_host": {"lattice_angstrom": [[11.534, 0.091, -0.098], [0.096, 11.229, 0.126], [-0.103, 0.135, 11.488]], "positions_angstrom": {"O1": [8.38, 7.95, 10.13], "O2": [4.61, 2.37, 6.83], "O3": [7.2, 2.28, 3.67], "O4": [6.76, 10.89, 2.74], "O5": [7.69, 5.24, 9.97], "O6": [11.36, -0.36, 6.58], "O7": [10.7, 9.31, 10.95], "O8": [5.67, 4.85, 3.62], "O9": [4.94, 5.02, 6.46], "O10": [11.54, 4.86, 2.62], "O11": [4.14, 9.87, 1.78], "O12": [8.51, 5.2, 7.33], "O13": [3.15, 4.48, 2.19], "O14": [4.56, 5.57, 9.33], "O15": [10.23, 6.51, 8.68], "O16": [1.41, 1.75, 7.36], "O17": [5.02, 7.64, 6.05], "O18": [3.76, 7.0, 0.78], "O19": [5.46, 4.65, 0.82], "O20": [0.33, 8.1, 3.6], "O21": [6.53, 7.17, 8.21], "O22": [9.81, 6.85, 0.97], "O23": [11.4, 7.83, 6.53], "O24": [1.62, 9.09, 1.48], "O25": [8.96, 10.91, 8.82], "O26": [3.19, 9.41, 5.49], "O27": [11.47, 4.99, 6.57], "O28": [7.62, 8.98, 4.73], "O29": [4.01, 6.8, 3.72], "O30": [1.6, 4.91, 4.54], "O31": [1.08, 2.58, 1.64], "O32": [8.16, 2.4, 9.45], "O33": [10.43, 3.26, 4.6], "O34": [7.47, 1.26, 6.22], "O35": [4.3, 1.91, 1.58], "O36": [8.81, 4.68, 2.22], "O37": [8.95, 0.12, 3.73], "O38": [-1.6, 1.86, 7.68], "O39": [2.69, 11.01, 11.24], "O40": [9.75, 9.31, 2.16], "O41": [7.08, 6.46, 5.16], "O42": [8.62, 1.1, 1.15], "O43": [3.93, 11.09, 7.53], "O44": [9.85, 6.05, 4.87], "O45": [2.6, 3.55, 10.88], "O46": [1.91, 8.58, 10.61], "O47": [6.22, 7.1, 2.01], "O48": [0.29, 2.51, 9.98], "O49": [0.62, 5.16, 0.01], "O50": [7.99, 9.84, 0.37], "O51": [10.23, 3.5, 0.21], "O52": [2.38, 2.31, 4.07], "O53": [5.19, 2.52, 10.67], "O54": [3.86, 8.23, 8.31], "O55": [6.14, 9.72, 6.91], "O56": [5.38, 0.42, 4.87], "O57": [0.51, 10.89, 3.69], "O58": [8.76, 8.02, 7.04], "O59": [0.46, 11.06, 9.52], "O60": [2.68, 6.05, 7.46], "O61": [5.0, 9.24, 10.86], "O62": [0.21, 11.08, 0.99], "O63": [6.3, 0.81, 8.45], "Sr64": [5.18, 9.21, 3.76], "Sr65": [6.05, 3.64, 8.62], "Sr66": [1.92, 0.25, 5.49], "Sr67": [8.41, 7.09, 3.1], "Sr68": [1.54, 6.69, 1.9], "Sr69": [2.83, 1.34, 9.32], "Sr70": [2.33, 0.44, 1.95], "Sr71": [2.2, 6.3, 9.93], "Sr72": [10.47, 1.81, 2.69], "Sr73": [7.65, 3.33, 0.41], "Sr74": [10.14, 9.52, 5.13], "Sr75": [10.64, 9.05, 8.55], "Sr76": [5.95, 6.85, 10.92], "Sr77": [9.91, 0.92, 10.69], "Sr78": [8.11, 4.1, 5.07], "Sr79": [2.45, 3.83, 6.55], "Sr80": [1.92, 7.34, 5.42], "Sr81": [4.8, 2.63, 3.85], "Sr82": [10.02, 4.0, 8.96], "Sr83": [5.58, 0.08, 0.41], "Sr84": [6.84, 9.65, 9.26], "Ti85": [10.31, 6.44, 6.81], "Ti86": [1.03, 10.15, 11.15], "Ti87": [4.27, 9.33, 6.96], "Ti88": [4.43, 6.47, 7.77], "Ti89": [-0.35, 4.73, 4.76], "Ti90": [0.15, 9.56, 2.52], "Ti91": [4.87, 5.97, 2.19], "Ti92": [7.12, 8.12, 6.22], "Ti93": [3.61, 8.89, 0.33], "Ti94": [4.18, 3.4, 11.87], "Ti95": [9.34, 8.48, 0.13], "Ti96": [5.41, 0.78, 6.79], "Ti97": [8.18, 6.44, 8.71], "Ti98": [11.46, 0.96, 7.76], "Ti99": [0.76, 3.48, 11.42], "Ti100": [7.25, 0.69, 4.36], "Ti101": [10.25, 5.04, 1.25], "Ti102": [8.2, 1.19, 8.06], "Ti103": [8.43, 10.74, 2.06], "Ti104": [5.31, 6.03, 5.0], "Ti105": [1.8, 3.7, 3.04], "Ag106": [1.37, 7.25, 8.08]}}, "gap_in_hse06_ev": 5.0, "gap_in_r2scan_ev": 3.65, "levels": [{"charges": "+3/+2", "above_valence_edge_in_hse06_ev": 0.8, "below_conduction_edge_in_hse06_ev": 4.2, "above_valence_edge_in_r2scan_ev": 0.24}, {"charges": "+2/+1", "above_valence_edge_in_hse06_ev": 1.17, "below_conduction_edge_in_hse06_ev": 3.84, "above_valence_edge_in_r2scan_ev": 0.53}, {"charges": "+1/0", "above_valence_edge_in_hse06_ev": 4.11, "below_conduction_edge_in_hse06_ev": 0.9, "above_valence_edge_in_r2scan_ev": 3.23}, {"charges": "0/−1", "above_valence_edge_in_hse06_ev": 4.2, "below_conduction_edge_in_hse06_ev": 0.81, "above_valence_edge_in_r2scan_ev": 3.33}], "vertical_levels": [{"from_charge": "+3", "to_charge": "+2", "above_valence_edge_in_hse06_ev": 2.12, "below_conduction_edge_in_hse06_ev": 2.88}, {"from_charge": "+2", "to_charge": "+3", "above_valence_edge_in_hse06_ev": -0.4, "below_conduction_edge_in_hse06_ev": 5.4, "notes_on_hse06": ["Here it lies within the valence band."]}, {"from_charge": "+2", "to_charge": "+1", "above_valence_edge_in_hse06_ev": 2.69, "below_conduction_edge_in_hse06_ev": 2.31}, {"from_charge": "+1", "to_charge": "+2", "above_valence_edge_in_hse06_ev": -0.2, "below_conduction_edge_in_hse06_ev": 5.2, "notes_on_hse06": ["Here it lies within the valence band."]}, {"from_charge": "0", "to_charge": "+1", "above_valence_edge_in_hse06_ev": 2.98, "below_conduction_edge_in_hse06_ev": 2.03}, {"from_charge": "0", "to_charge": "−1", "above_valence_edge_in_hse06_ev": 5.05, "below_conduction_edge_in_hse06_ev": -0.05, "notes_on_hse06": ["Here it lies within the conduction band."]}, {"from_charge": "−1", "to_charge": "0", "above_valence_edge_in_hse06_ev": 3.25, "below_conduction_edge_in_hse06_ev": 1.75}], "u_by_charge_in_hse06_ev": {"+2": 0.36, "+1": 2.94, "0": 0.09}, "states_in_hse06": [{"charge": "+3", "unpaired_electrons": 0, "carriers": "on or beside the defect", "lowest_of_the_charges_tried_at_fermi_levels": "below 0.80 eV", "formation_energy_in_r2scan_ev": -1.46, "correction_included_in_hse06_ev": 1.58, "bonds_of_the_added_Ag": "O at 1.95, O at 1.96, O at 2.03, O at 2.07 Å", "other_minima": [{"uncorrected_energy_over_this_in_hse06_ev": 0.6, "unpaired_electrons": 2}], "unpaired_electrons_tried_in_either_method": [0, 2], "starts": {"HSE06": 2, "r²SCAN": 24}, "largest_force_ev_per_angstrom": 0.018, "relaxed_positions_of_atoms_that_moved_over_0.15_angstrom": {"O2": [4.49, 2.37, 7.21], "O11": [4.14, 9.96, 1.65], "O12": [8.34, 5.06, 7.45], "O14": [4.54, 5.75, 9.37], "O20": [0.56, 8.22, 3.61], "O24": [1.65, 9.03, 1.22], "O26": [3.42, 9.56, 5.16], "O28": [7.66, 8.79, 4.61], "O34": [7.33, 1.45, 6.37], "O39": [2.76, 10.94, 10.76], "O40": [9.96, 9.48, 2.23], "O43": [3.95, 10.94, 7.65], "O45": [2.58, 3.7, 10.91], "O46": [2.12, 8.59, 10.31], "O50": [7.94, 9.58, 0.66], "O54": [3.61, 8.37, 7.86], "O55": [6.29, 9.69, 6.77], "O56": [5.32, 0.52, 5.06], "O57": [0.63, 10.99, 3.5], "O59": [0.34, 11.0, 9.44], "O62": [0.38, 11.16, 0.78], "O63": [6.28, 0.69, 8.56], "Sr64": [5.3, 9.06, 3.48], "Sr65": [6.13, 3.8, 8.63], "Sr67": [8.33, 6.89, 3.09], "Sr69": [2.81, 1.77, 9.27], "Sr70": [2.38, 0.52, 1.82], "Sr71": [2.15, 6.12, 9.94], "Sr77": [9.96, 1.07, 10.66], "Sr78": [8.14, 3.97, 5.27], "Sr81": [4.82, 2.55, 3.66], "Ti86": [0.88, 10.15, 11.06], "Ti87": [4.47, 9.41, 6.57], "Ti96": [5.43, 0.93, 6.93], "Ag106": [3.11, 9.77, 9.13]}}, {"charge": "+2", "unpaired_electrons": 1, "carriers": "on or beside the defect", "lowest_of_the_charges_tried_at_fermi_levels": "above 0.80 eV and below 1.17 eV", "formation_energy_in_r2scan_ev": -1.22, "correction_included_in_hse06_ev": 0.86, "bonds_of_the_added_Ag": "O at 2.08, O at 2.08, O at 2.19, O at 2.21 Å", "atoms_with_most_spin": [{"atom": "Ag106", "spin": 0.43}, {"atom": "O46", "spin": 0.25, "from_the_added_atom_angstrom": 2.1, "bonds": "Ti at 2.05, Ag at 2.08, Ti at 2.10, Sr at 2.47 Å"}, {"atom": "O39", "spin": 0.14, "from_the_added_atom_angstrom": 2.2, "bonds": "Ti at 1.97, Ag at 2.21, Ti at 2.36, Sr at 2.50, Sr at 2.62 Å"}, {"atom": "O54", "spin": 0.1, "from_the_added_atom_angstrom": 2.1, "bonds": "Ti at 1.83, Ti at 1.96, Ag at 2.08 Å"}], "unpaired_electrons_tried_in_either_method": [1], "starts": {"HSE06": 2, "r²SCAN": 17}, "largest_force_ev_per_angstrom": 0.036, "relaxed_positions_of_atoms_that_moved_over_0.15_angstrom": {"O2": [4.49, 2.4, 7.2], "O12": [8.36, 5.05, 7.46], "O20": [0.51, 8.2, 3.63], "O24": [1.62, 9.05, 1.3], "O26": [3.39, 9.5, 5.2], "O28": [7.68, 8.77, 4.6], "O34": [7.37, 1.45, 6.34], "O39": [2.68, 11.01, 10.98], "O40": [9.91, 9.45, 2.26], "O41": [7.1, 6.3, 5.18], "O45": [2.58, 3.7, 10.91], "O46": [2.0, 8.6, 10.42], "O50": [7.94, 9.62, 0.63], "O54": [3.8, 8.31, 7.95], "O55": [6.31, 9.68, 6.75], "O56": [5.34, 0.57, 5.02], "O57": [0.61, 10.97, 3.56], "O62": [0.31, 11.14, 0.87], "Sr64": [5.29, 9.07, 3.52], "Sr65": [6.12, 3.78, 8.63], "Sr67": [8.34, 6.9, 3.08], "Sr69": [2.79, 1.75, 9.32], "Sr78": [8.16, 3.97, 5.27], "Sr81": [4.82, 2.59, 3.67], "Ti87": [4.48, 9.37, 6.61], "Ti92": [7.19, 8.01, 6.12], "Ti96": [5.39, 0.93, 6.9], "Ag106": [3.06, 9.85, 9.14]}}, {"charge": "+1", "unpaired_electrons": 0, "carriers": "on or beside the defect", "lowest_of_the_charges_tried_at_fermi_levels": "above 1.17 eV and below 4.11 eV", "formation_energy_in_r2scan_ev": -0.68, "correction_included_in_hse06_ev": 0.33, "bonds_of_the_added_Ag": "O at 2.27, O at 2.32, O at 2.50, Sr at 3.21 Å", "unpaired_electrons_tried_in_either_method": [0, 2], "starts": {"HSE06": 1, "r²SCAN": 16}, "largest_force_ev_per_angstrom": 0.01, "relaxed_positions_of_atoms_that_moved_over_0.15_angstrom": {"O2": [4.51, 2.44, 7.14], "O12": [8.27, 4.99, 7.48], "O23": [11.52, 7.86, 6.64], "O26": [3.32, 9.47, 5.33], "O28": [7.68, 8.8, 4.61], "O34": [7.39, 1.45, 6.3], "O40": [9.85, 9.4, 2.29], "O50": [7.9, 9.65, 0.64], "O54": [4.0, 8.38, 8.16], "O55": [6.3, 9.7, 6.76], "O56": [5.34, 0.6, 4.96], "O58": [8.83, 7.92, 6.93], "Sr64": [5.24, 9.1, 3.59], "Sr67": [8.36, 6.94, 3.09], "Sr75": [10.4, 9.02, 8.63], "Sr78": [8.13, 4.0, 5.24], "Sr81": [4.8, 2.63, 3.67], "Sr84": [6.73, 9.58, 9.16], "Ti87": [4.45, 9.39, 6.73], "Ti96": [5.38, 0.95, 6.86], "Ag106": [2.01, 9.44, 8.38]}}, {"charge": "0", "unpaired_electrons": 1, "carriers": "on or beside the defect", "lowest_of_the_charges_tried_at_fermi_levels": "above 4.11 eV and below 4.20 eV", "formation_energy_in_r2scan_ev": 2.54, "bonds_of_the_added_Ag": "O at 2.27, O at 2.35, Sr at 3.15, Sr at 3.40, Sr at 3.60 Å", "atoms_with_most_spin": [{"atom": "Ag106", "spin": 0.4}], "unpaired_electrons_tried_in_either_method": [1], "starts": {"HSE06": 1, "r²SCAN": 16}, "largest_force_ev_per_angstrom": 0.018, "relaxed_positions_of_atoms_that_moved_over_0.15_angstrom": {"O2": [4.55, 2.44, 7.06], "O26": [3.37, 9.49, 5.26], "O28": [7.66, 8.81, 4.62], "O34": [7.45, 1.43, 6.27], "O50": [7.95, 9.73, 0.54], "O54": [4.27, 8.33, 8.31], "O55": [6.24, 9.69, 6.75], "O56": [5.39, 0.59, 4.91], "O60": [2.73, 6.21, 7.54], "Sr64": [5.25, 9.14, 3.63], "Sr71": [2.26, 6.2, 10.03], "Sr75": [10.47, 9.06, 8.53], "Sr78": [8.16, 4.03, 5.22], "Sr84": [6.7, 9.59, 9.14], "Ti87": [4.37, 9.37, 6.78], "Ag106": [2.07, 9.16, 8.38]}}, {"charge": "−1", "unpaired_electrons": 0, "carriers": "on or beside the defect", "lowest_of_the_charges_tried_at_fermi_levels": "above 4.20 eV", "formation_energy_in_r2scan_ev": 5.88, "correction_included_in_hse06_ev": -0.14, "bonds_of_the_added_Ag": "O at 2.33, O at 2.52, Ti at 2.64, Sr at 3.11, Sr at 3.33, Sr at 3.50, Sr at 3.54 Å", "other_minima": [{"uncorrected_energy_over_this_in_hse06_ev": 0.0, "unpaired_electrons": 2, "carriers": "some trapped elsewhere in the film"}], "unpaired_electrons_tried_in_either_method": [0, 2], "starts": {"HSE06": 2, "r²SCAN": 14}, "largest_force_ev_per_angstrom": 0.022, "relaxed_positions_of_atoms_that_moved_over_0.15_angstrom": {"O6": [11.15, -0.26, 6.53], "O21": [6.59, 7.0, 8.06], "O26": [3.35, 9.5, 5.26], "O43": [4.04, 11.14, 7.41], "O54": [4.37, 8.21, 8.43], "Sr68": [1.65, 6.69, 2.05], "Sr75": [10.49, 9.07, 8.5], "Sr80": [1.91, 7.46, 5.54], "Sr84": [6.69, 9.62, 9.18], "Ag106": [2.05, 9.2, 8.37]}}]}